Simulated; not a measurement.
{"material": "amorphous SiO₂/largely crystalline HfO₂ with an oxide layer of 50% Ge and 50% Rb, at 3.6×10¹⁴ cations/cm²", "family": "thinner and thicker dipole layers between amorphous silica and largely crystalline hafnia", "design": {"dopant": "Rb", "codopant": "Ge", "share": 50, "cations": 4}, "added_cations_1e14_per_cm2": {"Ge": 1.81, "Rb": 1.81}, "method": "Learned potentials made this structure. NEP89 quenched the two films, and PET-MAD relaxed them, and then, with every mass set to 25 u, melted the middle of the stack at 5000 K, held it at 3200 K for 4.5 ps, cooled it to 1400 K in 9 ps and then to 100 K, and relaxed it. r²SCAN at 500 eV (PAW, Γ point, dipole correction) then relaxed it for up to 12 steps, towards 0.12 eV/Å. Atoms tagged 0 stayed where the potentials put them, and those tagged 2 moved as one body. The undoped stacks' and crystalline oxides' values were calculated beforehand in the DFT code, with the same PAW files. A threshold shift is the vacuum step of a blank, which is the same stack with a layer of HfO₂, less this stack's. The blank's layer has as many cations as this one. What HSE06 adds to the blank is taken from a blank with eight. No cell was tested for whether bonds still join the silica to the hafnia.", "check_against_measurements": "At this dose the method failed its check. With La, Al and Y, mean shifts from the blank were 0.165 V off, where predicting no shift gives 0.166, though the three came out in the measured order. From the stack with no layer, which wasn't the check's zero, they were 0.05 V off. The measured values were interpolated or scaled from other doses, and the other elements and quantities are unchecked at this one. No measured shift was compared for Ge. No measured shift was compared for Rb.", "limits": "There is no silicon channel, gate metal or fixed charge, and the layer was put at the interface by hand. The potentials have no explicit long-range electrostatics. PET-MAD's energies favour large dipoles more than r²SCAN's do, so it probably exaggerates differences between layers. The slab's free faces can set its gap. The melt's height is fixed by an assumed volume for each oxide, which the added thickness mostly repeats.", "note": "This is one small glass. Its step scatters from glass to glass by 0.6 to 1.2 V, depending on the layer, so only the mean of many is a prediction. A state's shares are as the DFT code divides it among the atoms, and another division would give other shares.", "zero_of_the_shifts": "The blank only adds HfO₂ to HfO₂, which should shift nothing, yet its vacuum step lies 0.21 ± 0.05 V from that of the stack with no layer, for an unknown cause. So the zero of these shifts is unsure by about that much, and those from the blank were mostly more negative than the measured ones.", "threshold_shift_of_all_cells_V": {"mean": -0.811, "standard_error": 0.086, "cells": 125, "mean_from_the_stack_with_no_layer": -0.596}, "r2SCAN": {"vacuum_step_hafnia_less_silica_eV": -0.406, "slab_gap_eV": 3.836, "highest_filled_state_shares": {"Si": 0.0, "O": 0.95, "Hf": 0.04, "Rb": 0.0, "Ge": 0.0}, "lowest_empty_state_shares": {"Si": 0.0, "O": 0.39, "Hf": 0.61, "Rb": 0.0, "Ge": 0.0}, "threshold_shift_V": -0.915, "largest_force_left_eV_per_angstrom": 0.076, "dopants": {"Ge": {"effective_coordination_number": 3.99, "oxygen_bond_angstrom": 1.746, "share_of_its_oxygens_on_Si": 0.5, "share_of_its_oxygens_on_Hf": 0.5}, "Rb": {"effective_coordination_number": 6.47, "oxygen_bond_angstrom": 2.992, "share_of_its_oxygens_on_Si": 0.62, "share_of_its_oxygens_on_Hf": 0.5}}, "Si_O_Si_bridges": 42, "oxygens_on_one_Si": 12, "O_O_bonds": 0}, "structure_from_the_learned_potentials": {"cell_angstrom": [10.5, 10.5, 28.0], "elements": "Si Si O O O O Si Si O Si Si Si O O Si O O O O O Si Si Si O Si Si O O Si Si O Si O O O O O Si Si O O O O O O O O O O O Si O Si O O O Si O O O Si O O O O O O O O Si Si O O O O O Hf Hf Hf O O O Hf O O O O O Hf O Hf O Hf O O O O Hf O O Hf O Hf Hf Hf O O Hf Hf O Hf O O O O O Hf O O O O O Hf Hf Hf O Hf O Hf O O O O O O Hf O O O O O Hf O Hf O O O Rb O Ge O Ge Rb", "tags": "111011101000100000101010100111110001000011100110010010100101111001100101112111111212122221212121122212221112112222121112212121122211112222221121111111111", "positions_angstrom": [[9.408, 10.106, 15.852], [7.966, 1.23, 9.181], [2.421, 5.815, 9.596], [2.651, 1.291, 7.247], [3.427, 8.654, 13.677], [7.613, 8.876, 12.805], [3.804, 7.984, 12.28], [8.625, 1.405, 6.137], [7.785, 6.439, 12.191], [2.862, 2.906, 7.177], [1.826, 6.92, 8.53], [10.411, 3.842, 6.088], [3.057, 6.548, 12.188], [6.499, 3.457, 7.411], [7.624, 4.631, 7.455], [4.256, 3.054, 6.256], [7.015, 5.874, 6.631], [8.949, 10.359, 5.715], [5.41, 7.72, 12.028], [7.37, 8.236, 5.589], [0.073, 0.848, 11.019], [3.783, 0.12, 7.284], [3.601, 4.662, 9.752], [3.461, 9.398, 6.253], [7.022, 7.785, 11.782], [7.291, 8.768, 8.795], [8.755, 1.414, 7.78], [5.681, 0.948, 17.337], [0.156, 3.489, 12.801], [6.727, 4.074, 9.935], [0.518, 2.135, 11.914], [2.937, 4.98, 12.583], [2.096, 7.242, 5.384], [6.136, 8.044, 7.905], [7.091, 1.838, 5.651], [1.44, 4.48, 12.819], [9.135, 4.276, 7.0], [0.604, 6.722, 5.871], [6.324, 7.329, 6.442], [3.176, 3.6, 8.636], [10.225, 3.183, 14.312], [9.849, 10.163, 11.861], [6.938, 2.423, 9.68], [7.843, 4.937, 9.018], [9.776, 2.42, 5.506], [7.382, 8.072, 10.231], [1.546, 8.359, 9.23], [1.421, 3.504, 6.67], [3.222, 7.095, 7.707], [6.903, 4.158, 11.538], [3.409, 7.758, 6.229], [8.639, 8.682, 7.836], [8.012, 4.869, 12.52], [4.869, 7.239, 5.72], [3.308, 9.022, 11.108], [10.0, 7.893, 5.606], [8.78, 8.806, 6.188], [1.434, 0.254, 10.254], [7.026, 10.352, 9.043], [5.248, 4.745, 9.589], [0.082, 7.31, 16.182], [3.905, 4.694, 13.838], [0.047, 7.316, 17.844], [5.224, 0.85, 7.06], [3.758, 9.966, 8.745], [9.516, 0.124, 14.348], [3.456, 4.119, 11.275], [0.204, 5.249, 5.251], [0.657, 6.54, 7.489], [2.498, 9.556, 9.815], [5.748, 2.313, 6.539], [9.279, 1.291, 10.128], [8.773, 5.892, 19.524], [6.632, 2.493, 19.152], [7.974, 2.439, 22.744], [1.332, 2.278, 19.052], [9.001, 4.042, 15.618], [2.004, 3.946, 18.012], [2.212, 7.868, 18.178], [7.918, 10.452, 16.451], [1.235, 9.435, 19.096], [2.725, 5.944, 22.738], [8.889, 7.73, 18.882], [10.416, 2.442, 22.687], [10.463, 4.084, 17.522], [7.976, 5.938, 22.739], [2.718, 9.443, 22.741], [10.37, 7.695, 20.73], [9.121, 7.691, 22.316], [9.538, 8.488, 15.76], [6.534, 9.439, 21.216], [7.664, 4.415, 17.479], [9.122, 0.688, 22.319], [9.071, 1.935, 18.669], [7.647, 4.186, 20.927], [2.485, 3.76, 16.124], [7.297, 7.671, 17.749], [3.868, 0.69, 22.317], [5.12, 0.689, 20.732], [7.649, 0.687, 20.931], [6.432, 1.152, 15.237], [5.121, 7.688, 20.73], [3.868, 7.692, 22.314], [3.871, 4.191, 22.318], [7.486, 0.661, 18.373], [0.097, 0.292, 16.67], [7.814, 4.678, 14.096], [1.285, 5.944, 21.211], [5.465, 7.852, 18.544], [5.443, 9.812, 15.174], [6.534, 5.938, 21.216], [7.648, 7.69, 20.929], [5.12, 4.19, 20.734], [10.372, 0.69, 20.731], [3.092, 0.131, 16.816], [10.417, 5.943, 22.684], [9.004, 4.046, 18.862], [3.788, 9.157, 18.908], [4.79, 2.247, 14.798], [2.398, 7.695, 20.922], [2.4, 0.694, 20.925], [10.018, 5.961, 15.563], [6.534, 2.436, 21.217], [3.705, 9.156, 15.59], [1.282, 9.444, 21.211], [3.861, 2.888, 18.412], [4.073, 0.711, 18.416], [10.412, 9.444, 22.686], [1.285, 2.443, 21.213], [2.723, 2.443, 22.742], [6.389, 9.598, 19.176], [9.022, 9.81, 18.848], [1.666, 7.872, 16.154], [9.456, 4.301, 12.04], [5.159, 9.439, 22.684], [9.122, 4.188, 22.314], [5.165, 2.439, 22.69], [5.167, 5.943, 22.69], [7.97, 9.44, 22.749], [2.399, 4.192, 20.927], [2.163, 5.899, 18.775], [5.678, 4.088, 18.275], [10.371, 4.189, 20.728], [0.149, 0.622, 18.596], [4.149, 7.698, 16.955], [7.802, 2.456, 15.795], [5.792, 5.912, 19.087], [6.865, 7.126, 15.133], [5.098, 4.564, 16.444], [4.048, 3.744, 15.323], [7.174, 0.98, 13.272], [8.494, 10.376, 12.983], [4.784, 1.53, 11.861]]}, "structure_after_r2SCAN": {"cell_angstrom": [10.5, 10.5, 28.0], "elements": "Si Si O O O O Si Si O Si Si Si O O Si O O O O O Si Si Si O Si Si O O Si Si O Si O O O O O Si Si O O O O O O O O O O O Si O Si O O O Si O O O Si O O O O O O O O Si Si O O O O O Hf Hf Hf O O O Hf O O O O O Hf O Hf O Hf O O O O Hf O O Hf O Hf Hf Hf O O Hf Hf O Hf O O O O O Hf O O O O O Hf Hf Hf O Hf O Hf O O O O O O Hf O O O O O Hf O Hf O O O Rb O Ge O Ge Rb", "tags": "111011101000100000101010100111110001000011100110010010100101111001100101112111111212122221212121122212221112112222121112212121122211112222221121111111111", "positions_angstrom": [[9.718, 9.875, 15.811], [7.992, 1.214, 9.19], [2.444, 5.819, 9.599], [2.651, 1.291, 7.247], [3.581, 8.637, 13.648], [7.818, 8.727, 12.784], [3.91, 7.915, 12.269], [8.625, 1.405, 6.137], [7.841, 6.323, 12.14], [2.862, 2.906, 7.177], [1.826, 6.92, 8.53], [10.411, 3.842, 6.088], [3.222, 6.443, 12.273], [6.499, 3.457, 7.411], [7.624, 4.631, 7.455], [4.256, 3.054, 6.256], [7.015, 5.874, 6.631], [8.949, 10.359, 5.715], [5.518, 7.698, 11.995], [7.37, 8.236, 5.589], [0.142, 0.82, 10.975], [3.783, 0.12, 7.284], [3.613, 4.648, 9.761], [3.461, 9.398, 6.253], [7.128, 7.707, 11.759], [7.291, 8.768, 8.795], [8.755, 1.414, 7.78], [5.985, 0.647, 17.411], [0.265, 3.42, 12.774], [6.751, 4.05, 9.941], [0.622, 2.112, 11.83], [3.056, 4.868, 12.626], [2.096, 7.242, 5.384], [6.136, 8.044, 7.905], [7.091, 1.838, 5.651], [1.538, 4.423, 12.871], [9.135, 4.276, 7.0], [0.604, 6.722, 5.871], [6.324, 7.329, 6.442], [3.176, 3.6, 8.636], [10.333, 2.998, 14.249], [9.964, 10.107, 11.796], [6.961, 2.407, 9.654], [7.843, 4.937, 9.018], [9.776, 2.42, 5.506], [7.451, 8.044, 10.208], [1.542, 8.359, 9.21], [1.421, 3.504, 6.67], [3.222, 7.095, 7.707], [6.98, 4.058, 11.541], [3.409, 7.758, 6.229], [8.639, 8.682, 7.836], [8.109, 4.768, 12.505], [4.869, 7.239, 5.72], [3.342, 8.888, 11.069], [10.0, 7.893, 5.606], [8.78, 8.806, 6.188], [1.506, 0.235, 10.224], [7.026, 10.352, 9.043], [5.268, 4.724, 9.615], [0.405, 7.058, 16.151], [4.075, 4.444, 13.802], [0.405, 7.075, 17.809], [5.224, 0.85, 7.06], [3.758, 9.966, 8.745], [9.756, -0.095, 14.304], [3.473, 4.051, 11.257], [0.204, 5.249, 5.251], [0.657, 6.54, 7.489], [2.535, 9.512, 9.817], [5.748, 2.313, 6.539], [9.315, 1.262, 10.118], [9.167, 5.596, 19.519], [7.077, 2.256, 19.107], [8.403, 2.135, 22.71], [1.794, 1.918, 19.008], [9.14, 3.864, 15.586], [2.337, 3.672, 18.035], [2.572, 7.568, 18.155], [8.236, 10.209, 16.437], [1.649, 9.156, 19.059], [3.153, 5.64, 22.704], [9.241, 7.435, 18.866], [10.844, 2.138, 22.653], [10.834, 3.803, 17.569], [8.405, 5.634, 22.705], [3.146, 9.139, 22.707], [10.798, 7.39, 20.696], [9.549, 7.387, 22.283], [9.898, 8.261, 15.704], [6.962, 9.135, 21.182], [8.04, 4.186, 17.443], [9.55, 0.384, 22.285], [9.474, 1.626, 18.642], [8.075, 3.882, 20.893], [2.785, 3.563, 16.142], [7.669, 7.354, 17.714], [4.296, 0.386, 22.283], [5.548, 0.385, 20.698], [8.078, 0.382, 20.897], [6.637, 0.905, 15.299], [5.549, 7.384, 20.696], [4.296, 7.388, 22.28], [4.299, 3.887, 22.284], [7.855, 0.368, 18.385], [0.421, 0.056, 16.606], [7.955, 4.55, 14.086], [1.713, 5.64, 21.177], [5.834, 7.564, 18.513], [5.713, 9.533, 15.214], [6.963, 5.634, 21.182], [8.076, 7.386, 20.895], [5.548, 3.885, 20.7], [10.8, 0.386, 20.697], [3.367, -0.14, 16.84], [10.845, 5.639, 22.65], [9.346, 3.741, 18.854], [4.192, 8.889, 18.912], [5.019, 2.024, 14.837], [2.826, 7.39, 20.888], [2.828, 0.389, 20.891], [10.271, 5.717, 15.568], [6.962, 2.132, 21.183], [3.953, 8.912, 15.595], [1.71, 9.139, 21.178], [4.248, 2.655, 18.377], [4.333, 0.441, 18.449], [10.84, 9.139, 22.652], [1.713, 2.138, 21.18], [3.151, 2.139, 22.708], [6.835, 9.252, 19.159], [9.422, 9.517, 18.808], [2.005, 7.563, 16.1], [9.565, 4.244, 12.016], [5.587, 9.135, 22.65], [9.55, 3.883, 22.28], [5.593, 2.135, 22.656], [5.595, 5.639, 22.656], [8.398, 9.135, 22.715], [2.827, 3.888, 20.893], [2.497, 5.622, 18.802], [6.033, 3.807, 18.231], [10.799, 3.884, 20.694], [0.537, 0.316, 18.543], [4.45, 7.434, 16.952], [7.984, 2.24, 15.788], [6.147, 5.619, 19.04], [7.229, 7.049, 15.104], [5.432, 4.352, 16.404], [4.325, 3.557, 15.324], [7.345, 0.806, 13.311], [8.671, 10.236, 12.984], [4.929, 1.53, 11.992]]}, "run_times": ["melt and quench of 2 cells with the learned potential PET-MAD, 64 runs (153 atoms): 1,929 to 5,661 s each on 4 vCPUs (AMD EPYC, Intel Xeon).", "r²SCAN relaxation, 128 runs (153 atoms): 96 to 841 s each on 16 vCPUs (AMD EPYC, Intel Xeon).", "HSE06 single point, 4 runs (153 atoms): 446 to 728 s each on 16 vCPUs (AMD EPYC, Intel Xeon)."]}